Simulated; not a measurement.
{"series": "Capture at the (-1/-2) level of defects on a site of Si in 4H-SiC", "what_changes": "the atom that is put in", "about": "These values are gathered from the members' own records, and the series may have further members that aren't given here. A pair of members is compared in the methods that have both. The methods disagree on it if two put it in opposite orders, each by more than any stated margin, and it's otherwise too close to tell if one is within that margin. Signs are counted likewise. A percentage is null where the mean size is within the margin. Agreement between methods doesn't show that they're right.", "quantities": [{"quantity": "the level above the valence band, in eV", "methods_and_checks": ["DFT, in supercells of 120 to 224 sites, with the screened hybrid HSE06, r²SCAN with 1/ε∞ of exact exchange (DD-r²SCAN), the middle-range hybrid HISS and plain r²SCAN. Each has its own band edges and its own curves, along the line between the two charges' minima. A small v is a vacancy. HSE06's levels passed their lab check, missing 55 measured ones, mostly in Si, Ge and GaN, by 0.13 eV on average (10% of the gap), while HISS's and r²SCAN's failed it. HSE06's differences within a host missed by 0.14 eV, nearly their own mean size, its only three in oxides were about 0.4 eV too shallow, and no gate oxide or silicon nitride was checked."], "members": [{"member": "v_Si", "note": "It lies on the quasi-cubic site of Si. Its own record has further notes.", "HSE06": 2.39, "DD-r²SCAN": 2.56, "HISS": 2.74, "r²SCAN": 2.0}, {"member": "Be_Si", "note": "It lies on the hexagonal site of Si. Its own record has further notes.", "HSE06": 1.13, "DD-r²SCAN": 1.31, "r²SCAN": 0.82}, {"member": "Mg_Si", "note": "It lies on the quasi-cubic site of Si.", "HSE06": 1.15, "DD-r²SCAN": 1.31}, {"member": "S_Si", "note": "It lies on the quasi-cubic site of Si. It's outside the gap in r²SCAN.", "HSE06": 3.04, "DD-r²SCAN": 3.23, "HISS": 3.44, "r²SCAN": 2.66}, {"member": "Ca_Si", "note": "It lies on the quasi-cubic site of Si.", "HSE06": 1.55, "DD-r²SCAN": 1.74}, {"member": "Cr_Si", "note": "It lies on the quasi-cubic site of Si. It's outside the gap in r²SCAN.", "HSE06": 3.01, "DD-r²SCAN": 3.2, "HISS": 3.22, "r²SCAN": 2.75}, {"member": "Mn_Si", "note": "It lies on the hexagonal site of Si.", "HSE06": 2.09, "DD-r²SCAN": 2.24, "HISS": 2.21, "r²SCAN": 1.96}, {"member": "Fe_Si", "note": "It lies on the hexagonal site of Si. It's outside the gap in r²SCAN.", "HSE06": 2.85, "DD-r²SCAN": 3.12, "HISS": 2.95, "r²SCAN": 2.63}, {"member": "Co_Si", "note": "It lies on the hexagonal site of Si. Its own record has further notes.", "HSE06": 1.86, "HISS": 1.95}, {"member": "Ni_Si", "note": "It lies on the hexagonal site of Si.", "HSE06": 2.27, "HISS": 2.36, "r²SCAN": 2.13}, {"member": "Cu_Si", "note": "It lies on the hexagonal site of Si.", "HSE06": 1.86, "DD-r²SCAN": 2.05, "HISS": 2.08, "r²SCAN": 1.64}, {"member": "Zn_Si", "note": "It lies on the hexagonal site of Si.", "HSE06": 1.25, "r²SCAN": 0.98}, {"member": "Rh_Si", "note": "It lies on the hexagonal site of Si.", "HSE06": 2.65, "DD-r²SCAN": 2.77, "HISS": 2.87}, {"member": "Pd_Si", "note": "It lies on the hexagonal site of Si.", "HSE06": 2.54, "DD-r²SCAN": 2.73, "HISS": 2.85, "r²SCAN": 2.22}, {"member": "Ag_Si", "note": "It lies on the hexagonal site of Si. Its own record has further notes.", "HSE06": 2.01, "DD-r²SCAN": 2.19, "HISS": 2.29}, {"member": "Cd_Si", "note": "It lies on the hexagonal site of Si.", "HSE06": 1.4, "HISS": 1.67, "r²SCAN": 1.15}, {"member": "Ir_Si", "note": "It lies on the hexagonal site of Si.", "HSE06": 2.8, "DD-r²SCAN": 2.93, "HISS": 3.09, "r²SCAN": 2.44}, {"member": "Pt_Si", "note": "It lies on the hexagonal site of Si.", "HSE06": 2.66, "DD-r²SCAN": 2.84, "HISS": 3.0}, {"member": "Au_Si", "note": "It lies on the hexagonal site of Si.", "HSE06": 2.13, "DD-r²SCAN": 2.31, "HISS": 2.43, "r²SCAN": 1.82}, {"member": "Hg_Si", "note": "It lies on the hexagonal site of Si.", "HSE06": 1.54, "HISS": 1.81}]}, {"quantity": "the mean of the two charges' relaxation energies, in eV", "methods_and_checks": ["DFT, in supercells of 120 to 224 sites, with the screened hybrid HSE06, r²SCAN with 1/ε∞ of exact exchange (DD-r²SCAN), the middle-range hybrid HISS and plain r²SCAN. Each has its own band edges and its own curves, along the line between the two charges' minima. A small v is a vacancy. These missed their lab check: 20 in HSE06, mostly in GaN, were too large by 0.17 eV on average (53% of their mean), as an offset and not a factor, though changes within a host were good to 28%."], "members": [{"member": "v_Si", "note": "It lies on the quasi-cubic site of Si. Its own record has further notes.", "HSE06": 0.33, "DD-r²SCAN": 0.36, "HISS": 0.42, "r²SCAN": 0.28}, {"member": "Be_Si", "note": "It lies on the hexagonal site of Si. Its own record has further notes. r²SCAN's rests on an extended curve.", "HSE06": 0.62, "DD-r²SCAN": 0.67, "HISS": 0.81}, {"member": "Mg_Si", "note": "It lies on the quasi-cubic site of Si.", "DD-r²SCAN": 0.4, "HISS": 0.48}, {"member": "S_Si", "note": "It lies on the quasi-cubic site of Si.", "HSE06": 0.46, "DD-r²SCAN": 0.43, "r²SCAN": 0.38}, {"member": "Ca_Si", "note": "It lies on the quasi-cubic site of Si.", "HSE06": 0.43, "DD-r²SCAN": 0.46, "HISS": 0.52, "r²SCAN": 0.32}, {"member": "Cr_Si", "note": "It lies on the quasi-cubic site of Si.", "HSE06": 0.34, "DD-r²SCAN": 0.34, "HISS": 0.4}, {"member": "Mn_Si", "note": "It lies on the hexagonal site of Si.", "HSE06": 0.35, "DD-r²SCAN": 0.35, "r²SCAN": 0.32}, {"member": "Fe_Si", "note": "It lies on the hexagonal site of Si.", "r²SCAN": 0.22}, {"member": "Co_Si", "note": "It lies on the hexagonal site of Si. Its own record has further notes.", "HISS": 0.3, "r²SCAN": 0.22}, {"member": "Ni_Si", "note": "It lies on the hexagonal site of Si.", "HSE06": 0.3, "HISS": 0.34}, {"member": "Cu_Si", "note": "It lies on the hexagonal site of Si.", "HSE06": 0.28, "DD-r²SCAN": 0.28, "HISS": 0.3}, {"member": "Zn_Si", "note": "It lies on the hexagonal site of Si.", "DD-r²SCAN": 0.39}, {"member": "Rh_Si", "note": "It lies on the hexagonal site of Si.", "HISS": 0.35}, {"member": "Pd_Si", "note": "It lies on the hexagonal site of Si."}, {"member": "Ag_Si", "note": "It lies on the hexagonal site of Si. Its own record has further notes.", "DD-r²SCAN": 0.28}, {"member": "Cd_Si", "note": "It lies on the hexagonal site of Si.", "DD-r²SCAN": 0.33, "HISS": 0.39}, {"member": "Ir_Si", "note": "It lies on the hexagonal site of Si.", "HISS": 0.32}, {"member": "Pt_Si", "note": "It lies on the hexagonal site of Si.", "HISS": 0.28}, {"member": "Au_Si", "note": "It lies on the hexagonal site of Si."}, {"member": "Hg_Si", "note": "It lies on the hexagonal site of Si.", "HISS": 0.35}]}, {"quantity": "the classical barrier to capturing an electron, in eV, where the level is in the gap and the curves give one under 2.5", "methods_and_checks": ["DFT, in supercells of 120 to 224 sites, with the screened hybrid HSE06, r²SCAN with 1/ε∞ of exact exchange (DD-r²SCAN), the middle-range hybrid HISS and plain r²SCAN. Each has its own band edges and its own curves, along the line between the two charges' minima. A small v is a vacancy. These missed their lab check: half of 16 in HSE06 were 0.12 to 2.3 eV where the measured activation energy is under 0.09, so a high one doesn't show that the real capture is slow."], "members": [{"member": "v_Si", "note": "It lies on the quasi-cubic site of Si. Its own record has further notes. HSE06's, HISS's and r²SCAN's rest on an extended curve.", "r²SCAN": 0.08}, {"member": "Be_Si", "note": "It lies on the hexagonal site of Si. Its own record has further notes."}, {"member": "Mg_Si", "note": "It lies on the quasi-cubic site of Si."}, {"member": "S_Si", "note": "It lies on the quasi-cubic site of Si.", "HSE06": 0.07, "DD-r²SCAN": 0.01, "HISS": 0.03}, {"member": "Ca_Si", "note": "It lies on the quasi-cubic site of Si."}, {"member": "Cr_Si", "note": "It lies on the quasi-cubic site of Si.", "HSE06": 0.03, "DD-r²SCAN": 0.0, "HISS": 0.0}, {"member": "Mn_Si", "note": "It lies on the hexagonal site of Si.", "r²SCAN": 0.07}, {"member": "Fe_Si", "note": "It lies on the hexagonal site of Si.", "HSE06": 0.0, "DD-r²SCAN": 0.01}, {"member": "Co_Si", "note": "It lies on the hexagonal site of Si. Its own record has further notes."}, {"member": "Ni_Si", "note": "It lies on the hexagonal site of Si. HSE06's and HISS's rest on an extended curve.", "r²SCAN": 0.05}, {"member": "Cu_Si", "note": "It lies on the hexagonal site of Si. HSE06's, DD-r²SCAN's, HISS's and r²SCAN's rest on an extended curve."}, {"member": "Zn_Si", "note": "It lies on the hexagonal site of Si."}, {"member": "Rh_Si", "note": "It lies on the hexagonal site of Si.", "HSE06": 0.03, "r²SCAN": 0.0}, {"member": "Pd_Si", "note": "It lies on the hexagonal site of Si. HSE06's, DD-r²SCAN's, HISS's and r²SCAN's rest on an extended curve.", "r²SCAN": 0.02}, {"member": "Ag_Si", "note": "It lies on the hexagonal site of Si. Its own record has further notes. HSE06's, DD-r²SCAN's, HISS's and r²SCAN's rest on an extended curve."}, {"member": "Cd_Si", "note": "It lies on the hexagonal site of Si."}, {"member": "Ir_Si", "note": "It lies on the hexagonal site of Si.", "HSE06": 0.0, "DD-r²SCAN": 0.07, "HISS": 0.06, "r²SCAN": 0.01}, {"member": "Pt_Si", "note": "It lies on the hexagonal site of Si. HSE06's and HISS's rest on an extended curve.", "HSE06": 0.05, "r²SCAN": 0.0}, {"member": "Au_Si", "note": "It lies on the hexagonal site of Si. HSE06's, DD-r²SCAN's, HISS's and r²SCAN's rest on an extended curve."}, {"member": "Hg_Si", "note": "It lies on the hexagonal site of Si."}]}, {"quantity": "the classical barrier to capturing a hole, in eV, where the level is in the gap and the curves give one under 2.5", "methods_and_checks": ["DFT, in supercells of 120 to 224 sites, with the screened hybrid HSE06, r²SCAN with 1/ε∞ of exact exchange (DD-r²SCAN), the middle-range hybrid HISS and plain r²SCAN. Each has its own band edges and its own curves, along the line between the two charges' minima. A small v is a vacancy. These missed their lab check: half of 16 in HSE06 were 0.12 to 2.3 eV where the measured activation energy is under 0.09, so a high one doesn't show that the real capture is slow."], "members": [{"member": "v_Si", "note": "It lies on the quasi-cubic site of Si. Its own record has further notes. HSE06's is over 2.5."}, {"member": "Be_Si", "note": "It lies on the hexagonal site of Si. Its own record has further notes. HSE06's, DD-r²SCAN's and HISS's rest on an extended curve."}, {"member": "Mg_Si", "note": "It lies on the quasi-cubic site of Si. HSE06's, DD-r²SCAN's, HISS's and r²SCAN's rest on an extended curve."}, {"member": "S_Si", "note": "It lies on the quasi-cubic site of Si. HSE06's is over 2.5."}, {"member": "Ca_Si", "note": "It lies on the quasi-cubic site of Si. HSE06's, DD-r²SCAN's, HISS's and r²SCAN's rest on an extended curve."}, {"member": "Cr_Si", "note": "It lies on the quasi-cubic site of Si. HSE06's is over 2.5."}, {"member": "Mn_Si", "note": "It lies on the hexagonal site of Si. HSE06's is over 2.5."}, {"member": "Fe_Si", "note": "It lies on the hexagonal site of Si. HSE06's is over 2.5."}, {"member": "Co_Si", "note": "It lies on the hexagonal site of Si. Its own record has further notes. HSE06's and HISS's rest on an extended curve."}, {"member": "Ni_Si", "note": "It lies on the hexagonal site of Si. HSE06's is over 2.5."}, {"member": "Cu_Si", "note": "It lies on the hexagonal site of Si. HSE06's and r²SCAN's rest on an extended curve."}, {"member": "Zn_Si", "note": "It lies on the hexagonal site of Si. HSE06's, DD-r²SCAN's, HISS's and r²SCAN's rest on an extended curve."}, {"member": "Rh_Si", "note": "It lies on the hexagonal site of Si. HSE06's is over 2.5."}, {"member": "Pd_Si", "note": "It lies on the hexagonal site of Si. HSE06's is over 2.5."}, {"member": "Ag_Si", "note": "It lies on the hexagonal site of Si. Its own record has further notes. HSE06's is over 2.5."}, {"member": "Cd_Si", "note": "It lies on the hexagonal site of Si. HSE06's, DD-r²SCAN's, HISS's and r²SCAN's rest on an extended curve."}, {"member": "Ir_Si", "note": "It lies on the hexagonal site of Si. HSE06's is over 2.5."}, {"member": "Pt_Si", "note": "It lies on the hexagonal site of Si. HSE06's is over 2.5."}, {"member": "Au_Si", "note": "It lies on the hexagonal site of Si. HSE06's is over 2.5."}, {"member": "Hg_Si", "note": "It lies on the hexagonal site of Si. HSE06's, DD-r²SCAN's, HISS's and r²SCAN's rest on an extended curve."}]}]}